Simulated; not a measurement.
{"formula": "Ta2Rh9Zn", "space_group": "P4/mmm", "property": "plasma frequency and Fermi velocity", "method": {"name": "r²SCAN", "program": "The DFT code and BoltzTraP2 26.3.1", "known_error": "In our tests on 28 metals, its plasma frequencies missed the measured ones by 13% in the median and were mostly too high, most of all in the magnets Fe and FeSn, at 1.7 and 2.6 times the measured."}, "notes": ["BoltzTraP2 interpolated the bands from 767 irreducible k-points. The sums over the Fermi surface are at 300 K, without spin–orbit coupling. The plasma frequency is Drude's, unscreened. All electrons are taken to have one mean free path λ, which isn't calculated. Correlations that make electrons heavier are left out."], "values": {"plasma_frequency_eV": 4.91, "rms_fermi_velocity_1e5_m_per_s": 4.57, "resistivity_times_mean_free_path_1e-16_ohm_m2": 9.95, "lowest_plasma_frequency_eV": 3.93, "highest_plasma_frequency_eV": 5.33, "resistivity_times_mean_free_path_along_best_axis_1e-16_ohm_m2": 8.42, "resistivity_times_mean_free_path_along_worst_axis_1e-16_ohm_m2": 15.7}, "structure": {"cell": {"a": 3.852, "c": 11.489}, "sites": [["Ta", "2g", 0, 0, 0.3281], ["Rh", "1c", 0.5, 0.5, 0], ["Rh", "2e", 0, 0.5, 0.5], ["Rh", "2h", 0.5, 0.5, 0.3337], ["Rh", "4i", 0, 0.5, 0.1663], ["Zn", "1a", 0, 0, 0]], "relaxed_in": "r²SCAN", "starting_structure": "a calculated one from the Alexandria database"}, "ground_state": {"method": "r²SCAN", "program": "dft", "energy_above_hull_meV_per_atom": 21, "magnetic_order": "none"}, "notes_on_the_results": {"notes": ["The plasma frequency is 5.33 eV in the ab plane and 3.93 along c, with a root mean square of 4.91. On their own k-mesh, these sums have 0.63 states per eV and atom at the Fermi level.", "The resistivity times λ is 8.42 × 10⁻¹⁶ Ω m² in the ab plane and 15.7 along c, with a harmonic mean of 9.95."]}, "run_times": {"this_property": ["r²SCAN single point with band energies (12 atoms, 256 k-points, bands at 56 k-points): 36 s on 4 vCPUs (Intel Xeon).", "r²SCAN single point with band energies, 6 runs (12 atoms, 256 k-points): from 24 s (bands at 300 k-points) to 36 s (bands at 320 k-points) on 16 vCPUs (Intel Xeon), summing to 3.0 min.", "BoltzTraP2, band interpolation and Boltzmann transport, 4 runs (12 atoms, 14 bands): from 4 s (56 irreducible k-points) to 12 s (767 irreducible k-points) on 4 vCPUs (AMD EPYC), summing to 28 s.", "Together these used 53 vCPU-minutes."]}}